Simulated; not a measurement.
{"formula": "Y5GeBi4", "space_group": "I4/m", "property": "relaxed structure and formation energy", "method": {"name": "r²SCAN+rVV10", "program": "dft"}, "notes": ["A learned potential took the relaxation's first steps, and DFT finished it. No distortion of lower symmetry was looked for, except any that an order of spins or orbitals brings, so the crystal may be unstable against one.", "The hull is built from a list of measured and predicted phases of these elements, in the same method. Most of those were relaxed by a learned potential and then loosely by DFT, which in a few left the potential's cell as it was.", "In our tests the cohesive energies of 22 transition metals missed by 0.4 eV per atom on average, and a compound carries its elements' errors in proportion.", "Without spin–orbit coupling, which lowers free atoms of Tl, Pb, Bi and Po, the cohesive energy is too high.", "The states at the Fermi level are averaged over about 0.1 eV.", "A label such as Y1 counts that element's sites, in the structure's order.", "Our list of phases has no other structure of this formula, so none was compared."], "structure": {"cell": {"a": 9.81, "c": 6.216}, "sites": [["Y", "2a", 0, 0, 0], ["Y", "8h", 0.2167, 0.4027, 0], ["Ge", "2b", 0, 0, 0.5], ["Bi", "8h", 0.0936, 0.6966, 0]], "relaxed_in": "r²SCAN+rVV10", "before_relaxation": {"source": "a calculated one from the Alexandria database", "space_group": "I4/m", "cell": {"a": 9.882, "c": 6.261}, "sites": [["Y", "2a", 0, 0, 0], ["Y", "8h", 0.2182, 0.4024, 0], ["Ge", "2b", 0, 0, 0.5], ["Bi", "8h", 0.0929, 0.6958, 0]]}}, "values": {"formation_energy_eV_per_atom": -1.062, "energy_above_hull_meV_per_atom": 51, "cohesive_energy_eV_per_atom": 4.66, "band_gap_eV": 0.0, "states_at_fermi_level_per_eV_per_atom": 0.26, "unenhanced_sommerfeld_coefficient_mJ_per_K2_per_mol_of_atoms": 0.62, "density_g_per_cm3": 7.51, "volume_Å3_per_atom": 29.91, "magnetic_order": "none", "formation_energy_with_spin_orbit_eV_per_atom": -1.063, "band_gap_with_spin_orbit_eV": 0.0, "states_at_fermi_level_with_spin_orbit_per_eV_per_atom": 0.24, "dimensions_of_bonding": 3, "is_polar": false, "nearest_neighbours_Å": {"Y–Ge": 2.94, "Y–Bi": 3.11}, "neighbours": {"Y1": "2 Ge at 3.11 Å and 4 Bi at 3.12 Å", "Y2": "1 Ge at 2.94 Å and 5 Bi at 3.11 to 3.20 Å", "Ge": "6 Y (4 at 2.94 and 2 at 3.11 Å) [octahedron]", "Bi": "6 Y at 3.11 to 3.20 Å [octahedron, angles 83 to 95°]"}, "lowest_mixture_of_other_formulas": [{"formula": "YBi", "space_group": "Fm-3m", "share_of_atoms": 0.8, "formation_energy_eV_per_atom": -1.141, "structure_is_from": "the Materials Project"}, {"formula": "YGe", "space_group": "Cmcm", "share_of_atoms": 0.2, "formation_energy_eV_per_atom": -1.006, "structure_is_from": "the Materials Project"}], "energy_above_that_mixture_meV_per_atom": 51}, "notes_on_the_results": {"notes": ["The values with spin–orbit coupling rest on a further run, with no atom moved. All the others leave it out. The coupling's change in the states at the Fermi level is only rough, above all near a band's edge, since its tetrahedra aren't corrected for the bands' curvature.", "The formation energy is relative to hcp Y (ferromagnetic in r²SCAN+rVV10, unlike the real metal; the moments lower that metal by about 40 meV per Y atom), diamond Ge and rhombohedral Bi.", "No lower state came from starting with parallel spins."], "on_the_method": {"known_error": "On compounds with a large volume per atom in our tests, it missed measured formation enthalpies by 0.06 eV per atom and volumes by 1.7% on average. Its competing phases and elements may have used any of our builds. Put on one zero, their energies agreed within 0.13 meV per atom in nine of ten, but about one magnetic run in fifty ended in another state."}}, "run_times": {"relaxation_and_ground_state": ["The learned potential PET-MAD, first guess at the structure, which DFT may not use (10 atoms): 10 s on 4 vCPUs (AMD EPYC).", "r²SCAN+rVV10 single point, 2 runs (10 atoms): 11 s (32 k-points, spin-polarised) and 11 s (108 k-points, light settings) on 4 vCPUs (AMD EPYC).", "r²SCAN+rVV10 single point, 3 runs (10 atoms): from 4 s (108 k-points, spin-polarised, light settings) to 9 s (320 k-points) on 16 vCPUs (AMD EPYC), summing to 21 s.", "r²SCAN+rVV10 relaxation (10 atoms, 160 k-points, 4 steps): 12 s on 16 vCPUs (AMD EPYC).", "r²SCAN+rVV10 single point with band energies (10 atoms, 160 k-points, bands at 112 k-points): 11 s on 16 vCPUs (AMD EPYC).", "r²SCAN+rVV10 single point with density of states (10 atoms, 81 k-points, 648-point k-mesh for the density of states): 10 s on 16 vCPUs (AMD EPYC).", "r²SCAN+rVV10+SOC single point with density of states (10 atoms, 81 k-points, 648-point k-mesh for the density of states): 22 s on 16 vCPUs (AMD EPYC).", "Together these used 22 vCPU-minutes."]}}